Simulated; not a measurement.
{"formula": "MoC4O4F6", "space_group": "P-1", "property": "relaxed structure and formation energy", "method": {"name": "r²SCAN+U+rVV10 (U = 2.7 eV on Mo)", "program": "dft", "known_error": "On crystals of molecules or chains in our tests, it missed measured formation enthalpies by 0.07 eV per atom and volumes by 3% on average; but in 131 F-rich crystals, r²SCAN+rVV10, mostly without a U, made every volume smaller than the measured one, by 6% on average. Its competing phases and elements may have used one too. Put on one zero, their energies agreed within 0.13 meV per atom in nine of ten, but about one magnetic run in fifty ended in another state."}, "notes": ["A learned potential took the relaxation's first steps, and DFT finished it. No distortion of lower symmetry was looked for, except any that an order of spins or orbitals brings, so the crystal may be unstable against one.", "The hull is built from a list of measured and predicted phases of these elements, in the same method. Most of those were relaxed by a learned potential and then loosely by DFT, which in a few left the potential's cell as it was.", "The energies of the metals with a U, and of O₂, F₂ and Cl₂, each have a shift that is fitted to measured formation enthalpies.", "In our tests on fluorides of Cr and Co, the method favoured the metal's higher valence by about 0.2 eV per metal atom, which bears on the energy above the hull.", "A label such as C1 counts that element's sites, in the structure's order.", "Our list of phases has no other structure of this formula, so none was compared.", "Its gap is called direct or indirect in the zone of the magnetic cell, which is twice as large as the crystal's primitive cell and folds its bands.", "r²SCAN+U+rVV10 can choose the wrong magnetic order, or give one to a crystal that really has none."], "caution": "Some of these results are doubtful; see the notes after them.", "structure": {"cell": {"a": 5.689, "b": 7.86, "c": 8.693, "alpha": 85.79, "beta": 83.55, "gamma": 79.98}, "sites": [["Mo", "2i", 0.1737, 0.076, 0.4498], ["C", "2i", 0.0344, 0.8498, 0.2287], ["C", "2i", 0.0403, 0.7701, 0.071], ["C", "2i", 0.3031, 0.7342, 0.6278], ["C", "2i", 0.4825, 0.5956, 0.7084], ["O", "2i", 0.0872, 0.7201, 0.6426], ["O", "2i", 0.1266, 0.1886, 0.6702], ["O", "2i", 0.1892, 0.9422, 0.2417], ["O", "2i", 0.398, 0.8554, 0.5557], ["F", "2i", 0.1379, 0.6024, 0.0817], ["F", "2i", 0.1734, 0.8482, 0.9593], ["F", "2i", 0.1794, 0.2171, 0.9717], ["F", "2i", 0.3416, 0.4764, 0.3964], ["F", "2i", 0.3804, 0.4713, 0.7838], ["F", "2i", 0.413, 0.3259, 0.1925]], "relaxed_in": "r²SCAN+U+rVV10 (U = 2.7 eV on Mo)", "before_relaxation": {"source": "a measured one from the Crystallography Open Database", "space_group": "P-1", "cell": {"a": 5.566, "b": 8.221, "c": 8.958, "alpha": 87.52, "beta": 85.86, "gamma": 80.62}, "sites": [["Mo", "2i", 0.1467, 0.0607, 0.4627], ["C", "2i", 0.0316, 0.8529, 0.2365], ["C", "2i", 0.0387, 0.7705, 0.0852], ["C", "2i", 0.3082, 0.7484, 0.6222], ["C", "2i", 0.4876, 0.6133, 0.6979], ["O", "2i", 0.0863, 0.7386, 0.6326], ["O", "2i", 0.1289, 0.1813, 0.6664], ["O", "2i", 0.184, 0.9465, 0.2546], ["O", "2i", 0.4008, 0.8655, 0.5558], ["F", "2i", 0.1274, 0.612, 0.0988], ["F", "2i", 0.1737, 0.8399, 0.9803], ["F", "2i", 0.1825, 0.2159, 0.9626], ["F", "2i", 0.338, 0.4528, 0.4009], ["F", "2i", 0.3784, 0.4955, 0.7604], ["F", "2i", 0.4029, 0.3196, 0.1996]]}}, "values": {"formation_energy_eV_per_atom": -1.539, "energy_above_hull_meV_per_atom": 277, "band_gap_eV": 3.54, "gap_is_direct": true, "least_direct_gap_eV": 3.54, "density_g_per_cm3": 2.82, "volume_Å3_per_atom": 12.66, "magnetic_order": "antiferromagnetic", "kind_of_order_is_decided_in_this_method": true, "net_moment_μB_per_formula_unit": 0.0, "dimensions_of_bonding": 1, "is_polar": false, "nearest_neighbours_Å": {"C–O": 1.24, "C–F": 1.32, "Mo–O": 2.14}, "neighbours": {"Mo": "5 O (4 at 2.14 to 2.18 and 1 at 2.58 Å) and 1 Mo at 2.52 Å", "C1 and C3": "2 O at 1.24 to 1.27 Å (127 to 128° apart) and 1 C at 1.54 Å", "C2 and C4": "3 F at 1.32 to 1.35 Å and 1 C at 1.54 Å", "O1, O2 and O3": "1 C at 1.24 to 1.26 Å and 1 Mo at 2.14 to 2.16 Å (C–O–Mo 119 to 120°)", "O4": "1 C at 1.27 Å and 2 Mo at 2.18 and 2.58 Å", "F1, F2, F3, F4, F5 and F6": "1 C at 1.32 to 1.35 Å"}, "lowest_mixture_of_other_formulas": [{"formula": "CO2", "space_group": "Pa-3", "share_of_atoms": 0.4, "formation_energy_eV_per_atom": -1.419, "structure_is_from": "the Materials Project"}, {"formula": "MoF3", "space_group": "R-3c", "share_of_atoms": 0.267, "formation_energy_eV_per_atom": -2.793, "structure_is_from": "the Materials Project"}, {"formula": "CF4", "space_group": "C2/c", "share_of_atoms": 0.25, "formation_energy_eV_per_atom": -2.013, "structure_is_from": "the Materials Project"}, {"formula": "C", "share_of_atoms": 0.083}], "energy_above_that_mixture_meV_per_atom": 277}, "measured": ["Measured at 173 K: a = 5.566 Å, b = 8.221 Å, c = 8.958 Å, α = 87.52°, β = 85.86° and γ = 80.62° (Li et al., Inorganic Chemistry, 2007; COD 4333397). The relaxed volume is 5.8% smaller. In the measured cell, the relaxed fractional coordinates put every atom within 0.29 Å of its measured place. One Mo atom's nearest neighbours in the measured crystal include Mo at 2.10 Å, and in the relaxed one those two lie 2.53 Å apart.", "Measured: volume 13.44 Å³/atom (173 K, diffraction)."], "notes_on_the_results": {"notes": ["Its volume ends 6% smaller than in the measured structure from which it began. The calculation leaves out thermal and zero-point expansion.", "Through its 5 O, Mo shares an edge with 1 Mo. That count leaves out C and F.", "The strongest bonds, judged by their lengths, form chains, and the shortest contact between those is F–F at 2.64 Å.", "The formation energy is relative to Mo's fitted energy, graphite, O₂'s fitted energy and F₂'s fitted energy.", "Occupations of the d shells' natural orbitals, out of 1 for each spin, with U = 2.7 eV on Mo: Mo, majority 0.96, 0.95, 0.94, 0.74, 0.25 and minority 0.28, 0.21, 0.08, 0.07 × 2.", "The gap in r²SCAN+U+rVV10 may be too narrow, but a U on Mo or W can also open a gap in a crystal that is really a metal.", "A U works against bonds between atoms of Mo or W, and favours moments in their place: in our tests with r²SCAN, it removed the pairs of MoO₂'s measured structure, and took the real La₂Mo₂O₇ from 9 to 67 meV per atom above the hull. This crystal has such bonds, so its energy above the hull is probably too high. Here such atoms have moments and lie near enough to bond, so those moments, the structure and any gap may be false."]}, "run_times": {"relaxation_and_ground_state": ["The learned potential PET-MAD, first guess at the structure, which DFT may not use (30 atoms): 20 s on 4 vCPUs (AMD EPYC).", "r²SCAN+U+rVV10 single point, 34 runs: from 6 s (30 atoms, 18 k-points, light settings) to 28 s (60 atoms, 32 k-points, spin-polarised, light settings) on 16 vCPUs (AMD EPYC), summing to 7.9 min.", "r²SCAN+U+rVV10 search for the lowest filling of the orbitals (30 atoms, 8 k-points, spin-polarised, light settings): 72 s on 16 vCPUs (AMD EPYC).", "r²SCAN+U+rVV10 relaxation, 10 runs (spin-polarised): from 39 s (30 atoms, 112 k-points, 2 steps) to 2.2 min (60 atoms, 18 k-points, 13 steps) on 16 vCPUs (AMD EPYC), summing to 11 min.", "r²SCAN+U+rVV10 single point with band energies, 2 runs (60 atoms, 60 k-points, spin-polarised): 50 s (bands at 31 k-points) and 72 s (bands at 66 k-points) on 16 vCPUs (AMD EPYC).", "Together these used 6.0 vCPU-hours."]}}